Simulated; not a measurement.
{"formula": "Li2Ba3V2O7Cl4", "space_group": "C2/m", "property": "electronic permittivity and Born charges", "method": {"name": "HSE06 perturbation theory, with the ions held, on the structure from r²SCAN", "program": "dft", "known_error": "In our tests of HSE06 on 19 crystals without moments, the electronic permittivity was typically 2% from the measured one, and at worst 35% too low."}, "notes": ["The indices and the reflectance, at normal incidence, hold well below the gap and above the vibrations, and the polarisability is by Clausius and Mossotti's relation. A single permittivity is a mean over directions, and the single index and the reflectance follow from the mean electronic permittivity. The principal indices are listed lowest first, and the birefringence is their spread.", "Tensors have x along a and y in the plane of a and b, and a Born tensor is that of the atom at its site's listed position, with a row for each direction of the field. An element's sites are numbered in the structure's order.", "The structure's stability wasn't tested in HSE06.", "The remaining notes are on the crystal's structure and ground state.", "In a chromate or an alkali metal's vanadate, the gap in r²SCAN can be too wide, as four were by 15 to 23% in our tests."], "structure": {"cell": {"a": 16.102, "b": 5.779, "c": 14.409, "beta": 90.33}, "sites": [["Li", "4e", 0.25, 0.25, 0], ["Li", "4i", 0.1973, 0, 0.3835], ["Ba", "2a", 0, 0, 0], ["Ba", "2c", 0, 0, 0.5], ["Ba", "4i", 0.3646, 0, 0.7727], ["Ba", "4i", 0.365, 0, 0.2204], ["V", "4i", 0.0032, 0, 0.2484], ["V", "4i", 0.1893, 0, 0.6268], ["O", "4i", 0.0882, 0, 0.6794], ["O", "4i", 0.0872, 0, 0.318], ["O", "4i", 0.1701, 0, 0.5128], ["O", "8j", 0.0022, 0.2327, 0.178], ["O", "8j", 0.242, 0.2352, 0.6647], ["Cl", "4i", 0.185, 0, 0.8794], ["Cl", "4i", 0.1878, 0, 0.1211], ["Cl", "4i", 0.3837, 0, 0.9985], ["Cl", "4i", 0.4957, 0, 0.3847]], "relaxed_in": "r²SCAN", "starting_structure": "a measured one from the Crystallography Open Database"}, "values": {"electronic_permittivity": 3.13, "refractive_index": 1.77, "principal_refractive_indices": [1.748, 1.77, 1.789], "birefringence": 0.041, "reflectance_below_the_gap": 0.077, "electronic_polarisability_Å3_per_formula_unit": 33.2, "electronic_permittivity_tensor": [[3.12, 0, 0.07], [0, 3.13, 0], [0.07, 0, 3.14]], "born_charges_e": [{"site": "Li1", "mean": 1.15, "tensor": [[1.13, 0.03, 0.05], [0.02, 1.17, 0], [0.02, 0.01, 1.15]]}, {"site": "Li2", "mean": 1.39, "tensor": [[1.43, 0, -0.1], [0, 1.31, 0], [0.02, 0, 1.43]]}, {"site": "Ba1", "mean": 2.83, "tensor": [[2.78, 0, -0.01], [0, 2.32, 0], [-0.02, 0, 3.41]]}, {"site": "Ba2", "mean": 2.69, "tensor": [[2.24, 0, 0.42], [0, 2.55, 0], [0.85, 0, 3.28]]}, {"site": "Ba3", "mean": 2.76, "tensor": [[3.29, 0, 0.08], [0, 2.69, 0], [-0.2, 0, 2.3]]}, {"site": "Ba4", "mean": 2.66, "tensor": [[2.48, 0, 0.32], [0, 3.09, 0], [0.31, 0, 2.41]]}, {"site": "V1", "mean": 3.73, "tensor": [[3.75, 0, -0.32], [0, 3.78, 0], [-0.02, 0, 3.64]]}, {"site": "V2", "mean": 3.65, "tensor": [[3.89, 0, 0.26], [0, 3.21, 0], [0.12, 0, 3.84]]}, {"site": "O1", "mean": -2.16, "tensor": [[-3.74, 0, 1.58], [0, -0.9, 0], [1.41, 0, -1.82]]}, {"site": "O2", "mean": -1.79, "tensor": [[-2.32, 0, -0.81], [0, -1.06, 0], [-0.87, 0, -1.97]]}, {"site": "O3", "mean": -1.75, "tensor": [[-1.35, 0, -0.4], [0, -0.62, 0], [-0.6, 0, -3.28]]}, {"site": "O4", "mean": -1.87, "tensor": [[-1.35, -0.04, 0.07], [0.08, -2.52, 0.78], [0.03, 0.72, -1.73]]}, {"site": "O5", "mean": -1.79, "tensor": [[-1.77, -0.81, -0.38], [-0.66, -2.36, -0.61], [-0.28, -0.56, -1.23]]}, {"site": "Cl1", "mean": -1.25, "tensor": [[-1.25, 0, -0.08], [0, -1.29, 0], [-0.04, 0, -1.22]]}, {"site": "Cl2", "mean": -1.28, "tensor": [[-1.37, 0, -0.05], [0, -1.29, 0], [-0.02, 0, -1.17]]}, {"site": "Cl3", "mean": -1.32, "tensor": [[-1.2, 0, -0.04], [0, -1.33, 0], [0, 0, -1.42]]}, {"site": "Cl4", "mean": -1.25, "tensor": [[-1.02, 0, -0.04], [0, -1.42, 0], [-0.05, 0, -1.33]]}]}, "ground_state": {"method": "r²SCAN", "program": "dft", "energy_above_hull_meV_per_atom": 0, "magnetic_order": "none"}, "run_times": {"this_property": ["HSE06 single point (36 atoms, 5 k-points): 29 s on 16 vCPUs (Intel Xeon).", "HSE06 DFPT permittivity and Born charges with their ground state (36 atoms, 5 k-points, further k-points of its own for the field's response): 2.3 min on 32 vCPUs (Intel Xeon).", "Together these used 81 vCPU-minutes."]}}